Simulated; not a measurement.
{"material": "amorphous SiO₂/largely crystalline HfO₂ with an oxide layer of 50% Gd and 50% Sm", "family": "dipole layers between amorphous silica and largely crystalline hafnia", "design": {"dopant": "Sm", "codopant": "Gd", "share": 50}, "added_cations_1e14_per_cm2": {"Gd": 3.63, "Sm": 3.63}, "method": "Learned potentials made this structure. NEP89 quenched the two films, and PET-MAD relaxed them, and then, with every mass set to 25 u, melted the middle of the stack at 5000 K, held it at 3200 K for 4.5 ps, cooled it to 1400 K in 9 ps and then to 100 K, and relaxed it. r²SCAN in VASP at 420 eV (PAW, Γ point, dipole correction) then relaxed it for up to 12 steps, towards 0.12 eV/Å. Atoms tagged 0 stayed where the potentials put them, and those tagged 2 moved as one body. A threshold shift is the vacuum step of a blank, which is the same stack with a layer of HfO₂, less this stack's. The learned potential is poor for open 4f shells, so it melted Y in place of Gd, and only the DFT relaxation tells the two apart. There Gd is trivalent, with its 4f electrons held in the core, so their levels are left out of the gap. The learned potential is poor for open 4f shells, so it melted Y in place of Sm, and only the DFT relaxation tells the two apart. There Sm is trivalent, with its 4f electrons held in the core, so their levels are left out of the gap. Our DFT code has no PAW file of Eu, Gd or Yb with 4f in the core, so VASP calculated these cells. The undoped ones are our DFT code's.", "check_against_measurements": "This method missed its check: for six elements, differences between mean shifts were 0.32 V off, where 0.25 was allowed and predicting no change gives 0.44. That supports a large change's direction, and not its size. The other quantities are unchecked. Measured with Gd alone, in other stacks: about −0.35 V from a cap of unknown dose, though +0.11 V without the gate's silicon overlayer (Caraveo-Frescas et al., Applied Physics Letters, 2012). No measured shift was compared for Sm.", "limits": "There is no silicon channel, gate metal or fixed charge, and the layer was put at the interface by hand. The potentials have no explicit long-range electrostatics. PET-MAD's energies favour large dipoles more than r²SCAN's do, so it probably exaggerates differences between layers. The slab's free faces can set its gap. The melt's height is fixed by an assumed volume for each oxide, which the added thickness mostly repeats.", "note": "This is one small glass. Its step scatters from glass to glass by 0.6 to 1.2 V, depending on the layer, so only the mean of many is a prediction. A state's shares are of its weight inside VASP's PAW spheres, and another division would give other shares.", "caution": "Some of these results are doubtful; see the notes after them.", "zero_of_the_shifts": "The blank only adds HfO₂ to HfO₂, which should shift nothing, yet its vacuum step lies 0.26 ± 0.05 V from that of the stack with no layer, for an unknown cause. So the zero of these shifts is unsure by about that much, and those from the blank were mostly more negative than the measured ones.", "threshold_shift_of_all_cells_V": {"mean": -0.564, "standard_error": 0.083, "cells": 127, "mean_from_the_stack_with_no_layer": -0.296}, "r2SCAN": {"vacuum_step_hafnia_less_silica_eV": -0.376, "slab_gap_eV": 3.603, "highest_filled_state_shares": {"O": 0.94, "Si": 0.0, "Hf": 0.06, "Gd": 0.0, "Sm": 0.0}, "lowest_empty_state_shares": {"O": 0.24, "Si": 0.03, "Hf": 0.33, "Gd": 0.19, "Sm": 0.22}, "threshold_shift_V": -1.086, "largest_force_left_eV_per_angstrom": 0.101, "dopants": {"Gd": {"effective_coordination_number": 4.57, "oxygen_bond_angstrom": 2.235, "share_of_its_oxygens_on_Si": 0.35, "share_of_its_oxygens_on_Hf": 0.8}, "Sm": {"effective_coordination_number": 5.41, "oxygen_bond_angstrom": 2.321, "share_of_its_oxygens_on_Si": 0.35, "share_of_its_oxygens_on_Hf": 0.8}}, "Si_O_Si_bridges": 40, "oxygens_on_one_Si": 16, "O_O_bonds": 0}, "structure_from_the_learned_potentials": {"cell_angstrom": [10.5, 10.5, 29.0], "elements": "O Si O O O O O O O O O O O Si Si Si O O Si Si O O O O Si Si O Si Si O Si O Si O O O O Si O Si Si O O O Si O O O O O Si O O O O O O O Si O Si O Si O O Si Si Si Si O O O Hf O O Hf Hf O O O O O O O O O O O O Hf O O O Hf O Hf O O O O O O Hf O Hf O O Hf Hf Hf O O Hf O O O Hf Hf O O O O Hf O Hf Hf O Hf O Hf O Hf O O Hf Hf O O O Hf O O O Hf Gd Sm O O O Sm Gd O O Gd O Sm O O O Sm Gd O O O", "tags": "01100111000100001100110111110001100100111000001010010110000111100011001111121122222111212221111211212221112211212222112211212122112221122211121211111111111111111111", "positions_angstrom": [[9.02, 7.674, 5.987], [9.034, 8.432, 13.717], [3.199, 8.134, 10.628], [6.569, 7.898, 8.596], [5.704, 0.952, 7.638], [4.785, 1.069, 16.628], [9.699, 8.498, 15.152], [2.895, 1.789, 9.376], [7.184, 9.766, 6.049], [5.627, 4.313, 5.42], [6.888, 3.154, 7.305], [0.781, 4.041, 12.136], [9.786, 10.264, 5.946], [10.114, 6.482, 6.325], [3.222, 9.884, 6.267], [6.782, 3.162, 5.677], [7.177, 1.82, 17.288], [6.722, 9.9, 17.732], [4.653, 4.762, 6.686], [9.652, 3.538, 5.961], [5.695, 6.147, 10.289], [10.028, 4.339, 9.87], [3.261, 10.345, 7.819], [5.473, 2.438, 9.717], [7.537, 5.561, 14.055], [2.075, 7.271, 9.846], [1.656, 10.266, 10.254], [6.337, 0.522, 16.659], [9.175, 4.836, 8.583], [6.327, 1.685, 5.186], [5.993, 0.391, 6.114], [7.46, 10.1, 10.383], [3.875, 9.374, 11.544], [0.166, 2.249, 5.82], [3.303, 5.57, 6.262], [0.585, 7.948, 10.038], [5.41, 5.811, 7.652], [2.508, 6.942, 6.679], [5.102, 8.73, 12.348], [7.846, 0.221, 11.884], [7.745, 8.858, 9.302], [2.224, 7.022, 8.271], [3.272, 8.268, 6.186], [9.987, 6.098, 7.917], [8.67, 9.215, 6.477], [1.891, 0.118, 5.645], [8.443, 7.85, 10.448], [4.352, 3.371, 7.523], [9.244, 1.092, 11.904], [10.084, 5.055, 5.514], [0.534, 0.724, 6.349], [9.978, 6.158, 11.619], [1.067, 7.062, 5.967], [2.932, 9.935, 12.766], [8.43, 4.408, 13.351], [8.748, 9.251, 8.099], [8.274, 3.358, 5.105], [9.363, 3.619, 7.544], [5.638, 2.512, 8.111], [3.79, 2.535, 11.78], [6.814, 1.584, 14.139], [10.185, 8.537, 12.46], [0.474, 5.064, 10.961], [4.597, 10.316, 5.546], [0.81, 0.624, 7.978], [6.348, 6.304, 8.852], [4.142, 1.745, 10.426], [9.932, 7.651, 11.085], [2.168, 0.381, 8.868], [7.698, 5.417, 8.847], [7.995, 9.49, 12.995], [1.872, 5.773, 10.521], [1.896, 7.215, 19.653], [7.122, 8.635, 20.14], [3.435, 5.682, 19.077], [1.933, 0.477, 23.462], [3.382, 0.777, 18.255], [8.691, 7.28, 18.258], [3.682, 6.875, 23.894], [3.682, 9.682, 23.835], [7.18, 9.684, 23.842], [7.183, 1.626, 23.893], [3.682, 4.433, 23.84], [1.627, 7.615, 17.719], [6.899, 3.106, 20.135], [6.89, 5.774, 19.637], [8.922, 4.48, 21.886], [3.076, 2.796, 17.618], [8.931, 7.201, 22.078], [8.931, 0.479, 23.465], [5.43, 9.728, 21.881], [8.392, 1.903, 14.405], [3.686, 8.171, 20.198], [6.88, 1.363, 19.3], [0.169, 8.249, 20.223], [1.932, 5.727, 23.467], [5.556, 7.299, 17.686], [3.915, 3.194, 20.261], [8.921, 9.728, 21.88], [3.568, 4.935, 15.49], [7.18, 4.435, 23.848], [5.431, 4.479, 21.885], [5.433, 0.478, 23.466], [5.91, 2.771, 14.751], [5.223, 4.647, 19.7], [2.037, 0.288, 16.71], [3.682, 1.623, 23.892], [0.183, 3.064, 22.366], [0.829, 9.028, 16.346], [4.455, 3.354, 16.235], [1.93, 4.475, 21.884], [8.547, 4.509, 17.93], [3.684, 8.313, 22.364], [1.933, 1.949, 22.075], [5.432, 7.2, 22.081], [1.929, 9.724, 21.879], [5.296, 8.845, 19.133], [10.43, 1.293, 18.865], [0.18, 9.683, 23.832], [0.183, 6.875, 23.892], [8.651, 0.553, 19.575], [10.44, 3.022, 20.016], [0.183, 8.312, 22.362], [0.771, 5.605, 19.604], [7.182, 3.069, 22.369], [8.979, 8.916, 19.359], [7.184, 6.877, 23.895], [3.683, 3.064, 22.366], [10.227, 9.832, 17.915], [7.204, 6.091, 17.647], [0.184, 1.624, 23.891], [8.931, 5.73, 23.47], [5.434, 1.951, 22.08], [10.366, 2.117, 17.086], [1.126, 1.734, 15.436], [5.433, 5.728, 23.47], [8.932, 1.952, 22.078], [0.181, 4.434, 23.838], [5.567, 4.379, 17.654], [9.734, 2.91, 13.104], [5.081, 0.502, 19.438], [1.932, 7.198, 22.077], [1.794, 1.12, 19.379], [7.182, 8.318, 22.366], [6.383, 7.171, 11.96], [2.732, 3.525, 13.21], [7.631, 5.433, 15.662], [0.902, 10.388, 14.661], [3.897, 9.354, 17.755], [3.487, 10.179, 14.943], [8.644, 3.353, 16.205], [8.206, 7.037, 13.537], [4.42, 0.137, 10.67], [9.178, 5.133, 19.833], [10.494, 3.427, 14.9], [2.03, 3.794, 19.469], [3.032, 2.184, 14.918], [6.067, 5.704, 13.465], [1.068, 1.925, 13.255], [0.903, 0.022, 12.226], [3.554, 6.833, 16.799], [6.675, 1.157, 12.56], [2.615, 8.32, 15.431], [6.526, 0.218, 15.065]]}, "structure_after_r2SCAN": {"cell_angstrom": [10.5, 10.5, 29.0], "elements": "O Si O O O O O O O O O O O Si Si Si O O Si Si O O O O Si Si O Si Si O Si O Si O O O O Si O Si Si O O O Si O O O O O Si O O O O O O O Si O Si O Si O O Si Si Si Si O O O Hf O O Hf Hf O O O O O O O O O O O O Hf O O O Hf O Hf O O O O O O Hf O Hf O O Hf Hf Hf O O Hf O O O Hf Hf O O O O Hf O Hf Hf O Hf O Hf O Hf O O Hf Hf O O O Hf O O O Hf Gd Sm O O O Sm Gd O O Gd O Sm O O O Sm Gd O O O", "tags": "01100111000100001100110111110001100100111000001010010110000111100011001111121122222111212221111211212221112211212222112211212122112221122211121211111111111111111111", "positions_angstrom": [[9.02, 7.674, 5.987], [8.894, 8.149, 13.738], [3.216, 7.965, 10.624], [6.569, 7.898, 8.596], [5.704, 0.952, 7.638], [4.653, 0.585, 16.684], [9.516, 8.229, 15.182], [2.91, 1.75, 9.427], [7.184, 9.766, 6.049], [5.627, 4.313, 5.42], [6.888, 3.154, 7.305], [0.652, 3.815, 12.144], [9.786, 10.264, 5.946], [10.114, 6.482, 6.325], [3.222, 9.884, 6.267], [6.782, 3.162, 5.677], [7.084, 1.19, 17.276], [6.462, 9.282, 17.647], [4.653, 4.762, 6.686], [9.652, 3.538, 5.961], [5.678, 6.126, 10.276], [10.011, 4.242, 9.825], [3.261, 10.345, 7.819], [5.49, 2.369, 9.713], [7.404, 5.232, 14.076], [2.053, 7.14, 9.865], [1.699, 10.125, 10.176], [6.187, -0.031, 16.615], [9.175, 4.836, 8.583], [6.327, 1.685, 5.186], [5.993, 0.391, 6.114], [7.374, 9.972, 10.368], [3.82, 9.251, 11.502], [0.166, 2.249, 5.82], [3.303, 5.57, 6.262], [0.587, 7.835, 10.162], [5.41, 5.811, 7.652], [2.508, 6.942, 6.679], [4.947, 8.63, 12.494], [7.724, 0.007, 11.886], [7.756, 8.794, 9.292], [2.224, 7.022, 8.271], [3.272, 8.268, 6.186], [9.987, 6.098, 7.917], [8.67, 9.215, 6.477], [1.891, 0.118, 5.645], [8.455, 7.757, 10.401], [4.352, 3.371, 7.523], [9.087, 0.909, 11.897], [10.084, 5.055, 5.514], [0.534, 0.724, 6.349], [9.89, 5.957, 11.613], [1.067, 7.062, 5.967], [2.802, 9.78, 12.654], [8.336, 4.126, 13.348], [8.748, 9.251, 8.099], [8.274, 3.358, 5.105], [9.363, 3.619, 7.544], [5.638, 2.512, 8.111], [3.9, 2.359, 11.819], [6.657, 1.204, 14.134], [10.072, 8.256, 12.536], [0.421, 4.878, 10.985], [4.597, 10.316, 5.546], [0.81, 0.624, 7.978], [6.348, 6.304, 8.852], [4.195, 1.622, 10.439], [9.875, 7.455, 11.112], [2.168, 0.381, 8.868], [7.698, 5.417, 8.847], [7.866, 9.187, 12.926], [1.805, 5.629, 10.524], [1.56, 6.463, 19.522], [6.793, 7.883, 20.045], [3.115, 4.946, 19.056], [1.548, -0.42, 23.337], [3.188, 0.18, 18.224], [8.319, 6.607, 18.218], [3.297, 5.979, 23.769], [3.297, 8.786, 23.709], [6.796, 8.788, 23.717], [6.799, 0.729, 23.768], [3.298, 3.537, 23.714], [1.388, 7.019, 17.624], [6.543, 2.335, 20.051], [6.454, 5.096, 19.624], [8.537, 3.583, 21.761], [2.62, 2.134, 17.292], [8.546, 6.304, 21.953], [8.546, -0.418, 23.339], [5.046, 8.831, 21.756], [8.234, 1.537, 14.348], [3.334, 7.399, 20.095], [6.636, 0.612, 19.231], [-0.225, 7.368, 20.133], [1.548, 4.831, 23.342], [5.231, 6.696, 17.656], [3.597, 2.316, 20.045], [8.536, 8.832, 21.755], [3.359, 4.337, 15.344], [6.795, 3.539, 23.723], [5.046, 3.583, 21.76], [5.048, -0.418, 23.341], [5.762, 2.356, 14.798], [4.868, 3.895, 19.66], [1.909, -0.291, 16.64], [3.297, 0.727, 23.767], [-0.202, 2.168, 22.241], [0.712, 8.565, 16.296], [4.215, 2.746, 16.162], [1.545, 3.579, 21.759], [8.146, 3.894, 18.007], [3.299, 7.417, 22.238], [1.548, 1.052, 21.95], [5.048, 6.304, 21.956], [1.545, 8.828, 21.754], [4.952, 8.182, 19.169], [10.15, 0.548, 18.804], [-0.205, 8.786, 23.707], [-0.202, 5.979, 23.767], [8.381, -0.2, 19.522], [10.091, 2.191, 20.018], [-0.202, 7.416, 22.237], [0.421, 4.886, 19.347], [6.797, 2.172, 22.244], [8.659, 8.22, 19.31], [6.799, 5.98, 23.77], [3.298, 2.168, 22.241], [10.029, 9.135, 17.92], [6.829, 5.446, 17.647], [-0.201, 0.728, 23.766], [8.546, 4.833, 23.344], [5.05, 1.054, 21.955], [10.217, 1.523, 17.104], [1.111, 1.327, 15.503], [5.048, 4.832, 23.345], [8.548, 1.056, 21.953], [-0.204, 3.537, 23.712], [5.239, 3.727, 17.604], [9.644, 2.635, 13.187], [4.841, -0.22, 19.427], [1.547, 6.302, 21.952], [1.534, 0.422, 19.244], [6.797, 7.421, 22.241], [6.272, 7.053, 12.061], [2.674, 3.29, 13.254], [7.434, 4.98, 15.671], [0.778, 10.038, 14.624], [3.623, 8.775, 17.744], [3.442, 9.663, 14.807], [8.498, 2.815, 16.271], [8.083, 6.742, 13.614], [4.435, -0.011, 10.632], [8.82, 4.636, 19.868], [10.378, 3.019, 15.008], [1.635, 3.026, 19.29], [3.005, 1.606, 14.774], [5.944, 5.457, 13.462], [0.944, 1.674, 13.28], [0.74, -0.205, 12.157], [3.29, 6.26, 16.689], [6.499, 0.854, 12.548], [2.382, 7.775, 15.301], [6.342, -0.209, 14.995]]}, "notes_on_the_results": {"known_limit": "Where our DFT code holds a lanthanide's 4f shell in the core, it uses pslibrary's PAW files with an added f projector. That projector was set by agreement with VASP, so a repeat in VASP isn't wholly independent. "}, "run_times": ["melt and quench of 2 cells with the learned potential PET-MAD, 64 runs (164 atoms): 3,923 to 6,856 s each on 4 vCPUs (AMD EPYC).", "r²SCAN relaxation in VASP, 127 runs (164 atoms): 1,276 to 7,498 s each on 16 vCPUs (AMD EPYC, Intel Xeon).", "HSE06 single point in VASP, 4 runs (164 atoms): 1,474 to 2,266 s each on 16 vCPUs (AMD EPYC)."]}